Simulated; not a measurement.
{"formula": "ScPd2In", "space_group": "Fm-3m", "property": "plasma frequency and Fermi velocity", "method": {"name": "r²SCAN", "program": "The DFT code and BoltzTraP2 26.3.1", "known_error": "In our tests on 28 metals, its plasma frequencies missed the measured ones by 13% in the median and were mostly too high, most of all in the magnets Fe and FeSn, at 1.7 and 2.6 times the measured."}, "notes": ["BoltzTraP2 interpolated the bands from 104 irreducible k-points. The sums over the Fermi surface are at 300 K, without spin–orbit coupling. The plasma frequency is Drude's, unscreened. All electrons are taken to have one mean free path λ, which isn't calculated. Correlations that make electrons heavier are left out."], "values": {"plasma_frequency_eV": 5.9, "rms_fermi_velocity_1e5_m_per_s": 6.97, "resistivity_times_mean_free_path_1e-16_ohm_m2": 10.0}, "structure": {"cell": {"a": 6.531}, "sites": [["Sc", "4a", 0, 0, 0], ["Pd", "8c", 0.25, 0.25, 0.25], ["In", "4b", 0.5, 0.5, 0.5]], "relaxed_in": "r²SCAN", "starting_structure": "a calculated one from the Materials Project"}, "ground_state": {"method": "r²SCAN", "program": "dft", "energy_above_hull_meV_per_atom": 0, "magnetic_order": "none"}, "run_times": {"this_property": ["r²SCAN single point with band energies, 3 runs (4 atoms, 9×9×9 k-mesh): from 2 s (bands at 45 k-points) to 7 s (bands at 320 k-points) on 4 vCPUs (AMD EPYC), summing to 12 s.", "BoltzTraP2, band interpolation and Boltzmann transport, 2 runs (4 atoms, 4 bands): 6 s (104 irreducible k-points) and 7 s (45 irreducible k-points) on 4 vCPUs (AMD EPYC).", "Together these used 1.7 vCPU-minutes."]}}